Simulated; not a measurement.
{"film": "amorphous In–Ga–Zn oxide (In:Ga:Zn = 2:1:3)", "defect": "one added H", "method": "Plane-wave PAW DFT in VASP 6.6.1, with the potentials In_d, Ga_d_GW, Zn, O and H, at 450 eV, in a periodic amorphous cell of about 72 metal atoms, made self-consistent at the one k-point (¼, ¼, ¼). Each run begins with a rough one in PBEsol, which in a charged cell gives a BRMIX warning, as it starts from neutral atoms. Every run is a single point at a structure that r²SCAN relaxed in our DFT code, in a cell that a learned potential had quenched. A defect's structure is a minimum from a search about one site. It needn't be the lowest there, nor its charge the stable one. The cell has one defect for about 100 O, and a uniform background cancels any charge. Its O are matched to the perfect film's by the least movement, which also names any vacant site, and a distance from the defect is from the nearest of that site and its H. r²SCAN and LAK are meta-GGAs, and HSE06 is a screened hybrid. A quadrupole coupling, as NMR sees it, is C_Q = eQV_zz/h, where V_zz is the largest principal value in size of the electric field gradient at the nucleus, with the atoms at rest and no spin. η is that tensor's asymmetry, from 0 to 1, and near 1 the sign of C_Q means little. Q is 2.85783 for ²H, −25.58 for ¹⁷O, 772 for ¹¹⁵In, 107 for ⁷¹Ga and 122 for ⁶⁷Zn, in mb (Pyykkö, Mol. Phys. 116, 1328, 2018), the last good to 8%. The cores are frozen, so their polarisation is left out. The atoms described are any H, any hydroxyl's O, the nearest metal to any H on metal and, where electrons are trapped, the nearby metal or pair of metals whose spheres gain most s electrons in r²SCAN. Beside an H, those must also match the metals that hold the electrons in our DFT code. If that leaves no O or no metal, the most changed one is added, which is that within 4 Å whose 1s level the defect moves most, up or down. In, Ga and Zn count as bonded to O within 2.65, 2.35 and 2.5 Å, and to H within 2.45, 2.2 and 2.25, and H to O within 1.3.", "film's_making": "The film is modelled by 7 cubic, periodic and stoichiometric cells of 162 atoms, with no surface and no hydrogen of their own. A learned potential cooled each from a melt, at 10 K/ps from 1,900 to 700 K, at no pressure. 3 more of this film's cells were dropped for beginning to crystallise. r²SCAN relaxed the cells to zero pressure, though a cube keeps a shear stress of about 1 GPa, and aged them: it put a vacancy (neutral, and +2) or a proton at each O, or a hydride beside each metal atom, relaxed, undid that and relaxed again, and kept any form that was over 0.04 eV lower with no O–O or metal–metal bond. A wider search can still find lower ones. A sputtered or ALD film isn't made so, and its structure may differ.", "known_errors": "Against PySCF's r²SCAN with all electrons in 11 small molecules, the gradients at In, Ga and Zn were on average 10 to 12% too small with the usual potentials, and 2 to 4% with semicore ones, which free the next s and p shells. With either they were about 4% too small at O, and 3% too large at H. In four cells of amorphous InGaZnO₄, semicore potentials raised In's by 10%, Ga's by 9% and Zn's by 4%. No value here is corrected for that. In five defects' cells with the usual potentials, a cutoff of 600 eV or four k-points moved an element's in r²SCAN by under 1% on average. No larger cell was tried, and no second code has repeated a film.", "lab_check": "Against seven measured couplings of Zn, Ga and O in crystalline oxides and hydroxides, r²SCAN's median miss was 20%, which misses our bar of 15%, LAK's 20% and HSE06's 18%. r²SCAN's were 20 to 26% too small at three Ga, 43% at the one Zn, and up to 17% too large at three O. With semicore potentials, which we tried afterwards, its median miss was 18%. We found none at In or H, or in a film.", "series": "Quadrupole couplings: added H atoms in amorphous In–Ga–Zn oxide (In:Ga:Zn = 2:1:3)", "cell": {"name": "cell 1, site 152", "atoms_with_no_defect": "In24 Ga12 Zn36 O90", "side_Å": 12.56, "film's_density_g/cm³": 6.06}, "charge": "+1", "hydrogen_is": "a hydroxyl", "atoms_within_4_Å_of_the_defect_or_described_below,_by_their_numbers_in_this_cell,_xyz_in_Å": "H 162: 0.00 0.00 0.00; O 129: -0.50 -0.77 0.33; O 111: 0.19 1.02 -1.47; Zn 39: 1.00 2.10 -0.04; In 23: -0.86 -1.23 -1.80; Zn 56: -2.16 0.00 1.15; Ga 25: 0.22 -1.58 2.24; O 90: 1.93 -1.47 1.40; O 152: 1.23 -1.51 -2.15; Zn 61: 2.36 -1.76 -0.51; O 135: 2.70 1.44 0.70; Zn 52: 1.34 0.32 -2.88; O 76: -1.35 -0.81 2.84; O 132: -2.84 1.59 0.42; Ga 27: 2.64 0.15 1.97; O 73: 0.18 3.02 1.44; O 116: -2.90 -0.76 -1.83; O 138: 1.40 0.53 3.28; Zn 58: -2.75 1.82 -1.58; O 136: -0.69 -3.23 1.81; Zn 43: -1.71 3.25 0.85; O 102: -0.62 -3.38 -1.63; In 16: -0.06 2.88 -2.67; O 81: -1.59 3.45 -1.04; Zn 57: 0.46 2.25 3.23", "about_this_form": ["A wider search in r²SCAN has since found a lower form at this site and charge."], "nuclei": [{"nucleus": "²H of atom 162", "is": "a hydroxyl's H", "neighbours_(and_how_many_O_each_metal_has)": "nearest O at 0.980 and 1.80 Å; its O has Zn at 2.01 Å (4 O), Ga at 2.19 Å (5 O), In at 2.21 Å (6 O)", "C_Q_MHz": {"r²SCAN": 0.252, "LAK": 0.251, "HSE06": 0.254}, "η": {"r²SCAN": 0.05, "LAK": 0.05, "HSE06": 0.05}}, {"nucleus": "¹⁷O of atom 129", "is": "a hydroxyl's O", "neighbours_(and_how_many_O_each_metal_has)": "Zn at 2.01 Å (4 O), Ga at 2.19 Å (5 O), In at 2.21 Å (6 O); H at 0.980 Å", "from_the_defect_Å": 0.98, "in_the_perfect_film": "Ga at 1.92 Å (5 O), Zn at 1.94 Å (4 O), In at 2.10 Å (6 O)", "moved_from_there_Å": 0.29, "in_the_perfect_film_in_r²SCAN": {"C_Q_MHz": -3.4, "η": 0.88}, "C_Q_MHz": {"r²SCAN": -4.96, "LAK": -5.32, "HSE06": -4.98}, "η": {"r²SCAN": 0.44, "LAK": 0.39, "HSE06": 0.47}}, {"nucleus": "¹¹⁵In of atom 23", "is": "the most changed metal within 4 Å", "neighbours": "O at 2.10, 2.14, 2.17, 2.21, 2.29 and 2.51 Å; nearest metal Zn at 2.90 Å", "from_the_defect_Å": 2.34, "in_the_perfect_film": "O at 2.10, 2.13, 2.16, 2.23, 2.25 and 2.61 Å; nearest metal Zn at 2.86 Å", "moved_from_there_Å": 0.38, "in_the_perfect_film_in_r²SCAN": {"C_Q_MHz": -147, "η": 0.9}, "C_Q_MHz": {"r²SCAN": -260, "LAK": -259, "HSE06": -276}, "η": {"r²SCAN": 0.19, "LAK": 0.19, "HSE06": 0.19}}], "other_atoms_within_4_Å": {"columns": "the atom (and its neighbours), its distance from the defect in Å, C_Q in MHz in the perfect film in r²SCAN, the same here in r²SCAN, LAK and HSE06, and η here in r²SCAN", "rows": ["O 111 (In2Zn2) 1.81 2.66 -2.51 -2.41 2.50 0.88", "Zn 39 (4 O) 2.33 -21.5 -13.9 -14.1 -14.5 0.65", "Zn 56 (4 O) 2.45 32.3 27.8 28.2 28.4 0.70", "Ga 25 (5 O) 2.75 22.0 -20.8 -21.1 -21.6 0.33", "O 90 (Ga2Zn2) 2.80 1.99 2.33 2.15 2.41 0.50", "O 152 (In2Zn2) 2.90 1.78 1.81 1.78 1.85 0.74", "Zn 61 (4 O) 2.99 20.9 17.6 18.1 17.9 0.31", "O 135 (Ga2Zn) 3.14 4.77 4.54 4.28 4.73 0.28", "Zn 52 (4 O) 3.19 30.0 32.1 32.7 32.6 0.53", "O 76 (GaZn3) 3.25 -1.48 -1.99 -1.88 -2.15 0.36", "O 132 (InZn3) 3.28 -2.70 -2.61 -2.55 -2.68 0.72", "Ga 27 (4 O) 3.30 16.9 16.7 16.7 17.3 0.38", "O 73 (InZn3) 3.35 -2.01 -1.57 -1.55 -1.67 0.31", "O 116 (In2Zn, was In2Zn2) 3.52 -2.81 -3.08 -2.86 -3.36 0.77", "O 138 (InGaZn) 3.61 4.34 4.25 4.03 4.41 0.56", "Zn 58 (4 O, was 5 O) 3.66 -20.2 -18.9 -19.3 -19.6 0.47", "O 136 (In2GaZn) 3.76 -2.70 3.09 2.94 3.17 0.88", "Zn 43 (4 O, was 5 O) 3.77 -22.0 -22.7 -23.0 -23.5 0.85", "O 102 (In4) 3.81 1.69 -1.37 -1.36 1.49 0.95", "In 16 (7 O) 3.92 183 170 169 179 0.90", "O 81 (InZn3) 3.94 -3.31 -3.03 -2.96 -3.10 0.65", "Zn 57 (4 O) 3.96 15.9 15.4 15.8 15.5 0.13"]}, "run_times": ["r²SCAN ground state, with core levels and field gradients, in VASP, 2 runs (162 to 163 atoms): 709 to 735 s each on 16 vCPUs (AMD EPYC).", "LAK ground state, with core levels and field gradients, in VASP (163 atoms): 879 s on 16 vCPUs (AMD EPYC).", "HSE06 ground state, with core levels and field gradients, in VASP (163 atoms): 2,655 s on 16 vCPUs (Intel Xeon)."]}